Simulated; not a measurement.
{"formula": "BaUO4", "space_group": "Pbcm", "property": "surface energy and band edges", "of": {"face": "(0 0 1)", "termination": "half a plane of BaO, with O at 1.49 Å beneath it as cut"}, "method": {"name": "r²SCAN on a slab, with HSE06 for the band edges that are marked so", "program": "dft", "known_error": "In our tests on ten faces, ionisation energies were on average 0.4 eV off in HSE06 and 0.8 in r²SCAN, and up to 1.1 and 1.7 too low (MgO), and seven faces' affinities 0.3 and 0.4 eV off on average, and up to 0.9 and 1.2; the surface energy is untested."}, "notes": ["The cut leaves half of one plane on each side, and a face that ends in a whole plane can have very different values.", "The cut breaks 16.9 Ba–O (2.72 to 3.10 Å) and 4.2 U–O (2.19 Å) bonds per nm², besides 4.2 Ba–O (3.40 Å) contacts, for the two new faces together.", "The slab is bare and stoichiometric. A learned potential (PET-OMat) chose its cut and starting positions, from which r²SCAN relaxed it, with its middle held. A reconstruction may have been missed.", "The remaining notes are on the crystal's structure and ground state.", "Where empty 5f levels set the gap, that in r²SCAN can be far narrower than a hybrid functional's, and we haven't tested it against measurement.", "With spin–orbit coupling a gap in r²SCAN is usually too narrow, so it needn't be nearer the real one than the gap without."], "structure": {"cell": {"a": 5.795, "b": 8.146, "c": 8.249}, "sites": [["Ba", "4d", 0.4798, 0.1963, 0.25], ["U", "4a", 0, 0, 0], ["O", "4c", 0.1497, 0.25, 0], ["O", "4d", 0.1205, 0.527, 0.25], ["O", "8e", 0.2944, 0.5756, 0.5697]], "relaxed_in": "r²SCAN", "starting_structure": "a calculated one from the Materials Project", "slab": {"atoms": 72, "thickness_A": 24.7, "surface_cell": {"a": 5.79, "b": 8.15, "gamma": 90.0}}}, "values": {"surface_energy_J_per_m2": 0.96, "ionisation_energy_eV": 4.56, "electron_affinity_eV": 2.19, "ionisation_energy_hse06_eV": 5.39, "electron_affinity_hse06_eV": 1.35, "gap_at_face_eV": 2.37, "tensile_surface_stress_averaged_over_directions_N_per_m": -0.2, "outer_atoms_move_out_from_slab_middle_A": {"Ba": -0.31, "O": -0.18}}, "ground_state": {"method": "r²SCAN", "program": "dft", "energy_above_hull_meV_per_atom": 0, "magnetic_order": "none"}, "notes_on_the_results": {"notes": ["The band edges in HSE06 rest on its gap for the crystal, of 4.04 eV. Spin–orbit coupling, which is left out, may narrow this gap, as it does those of UO₃'s forms by 0.4 to 1.0 eV (Wei et al., 2025). Without it, HSE06's gaps for four of those are 0.3 to 1.3 eV wider than the measured ones.", "The values leave out spin–orbit coupling, which takes the crystal's gap from 2.37 to 1.87 eV, and can move both band edges.", "Another cut of this face gives 0.9 J/m², as the mean of its two sides."]}, "run_times": {"this_property": ["The learned potential PET-OMat, first guess at the structure, which DFT may not use (24 atoms): 8 s on 4 vCPUs (Intel Xeon).", "The learned potential PET-OMat, screening and relaxations of candidate slabs, 3 runs (at most 128 atoms): from 2.1 min (1 face) to 11 min (13 faces) on 16 vCPUs, summing to 15 min.", "r²SCAN relaxation in a fixed cell, 10 runs (cell with vacuum): from 31 s (48 atoms, 6 k-points, 6 steps) to 2.9 min (144 atoms, 4 k-points, 8 steps) on 16 vCPUs (AMD EPYC), summing to 10 min.", "r²SCAN single point, 16 runs (cell with vacuum): from 19 s (48 atoms, 6 k-points) to 2.4 min (144 atoms, 6 k-points) on 16 vCPUs (AMD EPYC), summing to 13 min.", "r²SCAN single point, 4 runs: from 20 s (24 atoms, 36 k-points) to 51 s (48 atoms, 6 k-points, cell with vacuum) on 4 vCPUs (AMD EPYC), summing to 1.9 min.", "r²SCAN single point with band energies, 5 runs (cell with vacuum): from 93 s (72 atoms, 12 k-points, bands at 22 k-points) to 5.1 min (144 atoms, 6 k-points, bands at 14 k-points) on 16 vCPUs (AMD EPYC), summing to 13 min.", "r²SCAN single point with band energies, 2 runs (24 atoms, bands at 1 k-point): 17 s (24 k-points) and 19 s (36 k-points) on 4 vCPUs (AMD EPYC).", "HSE06 single point with band energies (24 atoms, 36 k-points, bands at 1 k-point): 2.9 min on 16 vCPUs (AMD EPYC).", "HSE06 single point (96 atoms, 2 k-points, cell with vacuum): 69 min on 32 vCPUs (AMD EPYC).", "HSE06 single point, 4 runs (48 atoms, 6 k-points, cell with vacuum): 15 to 22 min each on 16 vCPUs (AMD EPYC), summing to 70 min.", "Together these used 70 vCPU-hours.", "These runs were for 5 cuts of its faces together."]}}